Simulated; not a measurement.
{"formula": "TiMnPtAl", "space_group": "F-43m", "property": "spin–orbit splittings at the band edges", "method": {"name": "r²SCAN with spin–orbit coupling", "program": "dft", "known_error": "In our tests on 11 semiconductors with no atom heavier than tellurium, r²SCAN's split-off energies were typically 5% under the measured ones (in Carrier and Wei, arXiv:cond-mat/0403409), while its gaps are usually too narrow, and its spin splittings have had only one test against measurement (Sakano et al., arXiv:1205.3005)."}, "notes": ["The bands, and so the gap, were made self-consistent with spin–orbit coupling, with no atom moved.", "Coordinates of k are in the reciprocal axes of the conventional cell.", "The remaining notes are on the crystal's structure and ground state.", "In an intermetallic compound, boride, carbide or silicide of a transition metal, the gap in r²SCAN can be too wide as well as too narrow."], "caution": "Some of these results are doubtful; see the notes after them.", "values": {"r²SCAN_gap_without_the_coupling_eV": 0.48, "r²SCAN_gap_with_the_coupling_eV": 0.49, "valence_top_at": "near k = (0.02, 0.02, 0.02)", "conduction_bottom_at": "X", "valence_split_off_energy_eV": 0.077, "valence_spin_splitting_meV": 20, "conduction_spin_splitting_meV": 0, "conduction_spin_splitting_coefficient_α_eV_Å": 0.09}, "structure": {"cell": {"a": 6.014}, "sites": [["Ti", "4a", 0, 0, 0], ["Mn", "4c", 0.25, 0.25, 0.25], ["Pt", "4d", 0.75, 0.75, 0.75], ["Al", "4b", 0.5, 0.5, 0.5]], "relaxed_in": "r²SCAN", "starting_structure": "a calculated one from the Open Quantum Materials Database"}, "ground_state": {"method": "r²SCAN", "program": "dft", "energy_above_hull_meV_per_atom": 44, "magnetic_order": "none"}, "notes_on_the_results": {"notes": ["r²SCAN's gap with the coupling, 0.49 eV, is well under HSE06's with spin–orbit coupling, 1.11, which can make the spin splittings many times too large.", "Without the coupling, the valence edge at Γ is a threefold level. With it, the edge there is fourfold, counting spins, and a twofold level lies 77 meV lower, which is the split-off energy.", "Without the coupling, the conduction edge isn't a threefold level that lies clear of the other bands, so it gets no split-off energy.", "Spins at the valence edge: the band's two branches lie 20 meV apart. The edge lies 0.038 Å⁻¹ from Γ, where time reversal makes them meet, and 8.1 meV higher than the band there. At Γ the level is fourfold, or nearly, so no one linear coefficient describes it. In the directions that were tried, a step of 0.004 Å⁻¹ parts the two levels nearest the gap as an α of up to 0.16 eV Å would, which doesn't count.", "Spins at the conduction edge: the band's two branches lie within 1 meV of each other. Near X they part by 2αk, with a linear coefficient α of 0.09 eV Å across [1 0 0] and next to nothing along it. The spins turn the opposite way to k as k goes round the point, in Dresselhaus's pattern. Their component along any one axis makes up at most 50% of their squared length, with each direction of k weighted by its splitting squared. The points that are equivalent to it, or nearly, have other axes, and over them all the share is 33%. Rashba's pattern makes up 0% of the spins' squared length, with the same weights."]}, "run_times": {"this_property": ["r²SCAN+SOC single point with band energies (4 atoms, 7×7×7 k-mesh, with a search for the band edges over many further k-points): 14 s on 4 vCPUs (AMD EPYC)."]}}